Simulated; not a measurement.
{"formula": "MgPtGa6", "space_group": "C2/m", "property": "orbital make-up of the electronic states", "method": {"name": "r²SCAN, with Löwdin's projections of the states", "program": "our DFT code", "known_error": "In our tests on 61 crystals, our DFT code and VASP agreed within 0.05 eV on a centre and 1 point on a share nine times in ten, but another choice of orbitals often changes a share by 10 to 60% of itself, and typically moves a centre by 0.1 eV, or by 0.3 for an early metal's d and 0.7 for a metal's p."}, "notes": ["Our DFT code projects the states on free atoms' orbitals, made orthogonal by Löwdin's method, and our own script averages over energy, so counts and shares are approximate.", "A shell's centre is the mean energy of the middle 80% of its filled states, over all its element's atoms, and its marks are the means around their 10% and 90% points. Its count includes its share of the bonds, so a formally empty shell has one too.", "Energies are from the Fermi level, and states are counted down to −12 eV, or −17 for Ga 4s and Ga 4p. A shell may have gaps between its marks, so its centre is a mean and needn't be a level. Weight in a distant band can pull a mark far out, and the centre too.", "Densities of states are of both spins, and are converged to about 5%, except beside narrow peaks and in dips. Those at the Fermi level are averaged over about 0.1 eV, so beside a steep edge they take in its tail.", "The rest of the states lies in shells that aren't named, such as most elements' outer s, or in no orbital, as between the atoms. Most metals' empty p shells aren't projected on, so their neighbours' counts and shares take in part of that weight.", "These states are calculated without spin–orbit coupling, which would split Pt 5d."], "values": {"filled_shells": {"Pt 5d": {"electrons_per_atom": 9.0, "centre_eV": -4.09, "lower_mark_eV": -5.8, "upper_mark_eV": -2.4}, "Ga 4s": {"electrons_per_atom": 1.2, "centre_eV": -6.19, "lower_mark_eV": -9.9, "upper_mark_eV": -1.6}, "Ga 4p": {"electrons_per_atom": 2.1, "centre_eV": -3.8, "lower_mark_eV": -8.6, "upper_mark_eV": -0.7}}, "states_at_the_fermi_level_per_eV_per_atom": 0.32, "mean_states_per_eV_per_atom_in_ranges_from_the_fermi_level": {"−1.5 to 0 eV": 0.36, "−0.3 to 0 eV": 0.35, "0 to 0.3 eV": 0.32, "0 to 1.5 eV": 0.3}, "shares_at_the_fermi_level_percent": {"Ga 4p": 71, "Ga 4s": 15, "Pt 5d": 6, "the rest": 8}, "states_at_the_fermi_level_per_eV_per_atom_of_its_element": {"Pt 5d": 0.15, "Ga 4s": 0.065, "Ga 4p": 0.3}}, "structure": {"cell": {"a": 6.605, "b": 8.704, "c": 5.564, "beta": 112.99}, "sites": [["Mg", "2a", 0, 0, 0], ["Pt", "2c", 0, 0, 0.5], ["Ga", "4i", 0.4152, 0, 0.7195], ["Ga", "8j", 0.1293, 0.2496, 0.7579]], "relaxed_in": "r²SCAN", "starting_structure": "a calculated one from the Alexandria database"}, "ground_state": {"method": "r²SCAN", "program": "our DFT code", "energy_above_hull_meV_per_atom": 119, "magnetic_order": "none"}, "notes_on_the_results": {"notes": ["Within 1.5 eV of the Fermi level the density of states, per eV and atom and averaged over about 0.1 eV, is highest (0.42) at −1.35 eV. Within 1.5 eV of the Fermi level it is lowest (0.27) at +1.15 eV."]}, "run_times": {"this_property": ["Our DFT code, r²SCAN single point with density of states (8 atoms, 7×7×7 k-mesh, 13×13×13 k-mesh for the density of states): 19 s on 16 vCPUs (AMD EPYC)."]}}